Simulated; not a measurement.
{"formula": "BaAuSn3", "space_group": "I4mm", "property": "pair of antisites", "of": {"defect": "Au and Sn on each other's sites", "charge": 0}, "method": {"name": "r²SCAN supercell, relaxed in a fixed cell", "program": "dft", "known_error": "It wasn't checked against measurement; in our tests larger cells changed it by up to 0.52 eV, and may change it by more where the two atoms aren't neighbours or leave their sites."}, "notes": ["Two nearby atoms of unlike elements, from among Au, Ba and Sn, were exchanged in a supercell of 50 atoms that repeats every 11.3 Å, and all atoms were relaxed in the fixed cell.", "An element's sites are numbered in the order in which the structure lists them.", "The values leave out spin–orbit coupling."], "structure": {"cell": {"a": 5.058, "c": 11.175}, "sites": [["Ba", "2a", 0, 0, 0], ["Au", "2a", 0, 0, 0.3547], ["Sn", "2a", 0, 0, 0.5992], ["Sn", "4b", 0, 0.5, 0.2479]], "relaxed_in": "r²SCAN", "starting_structure": "a measured one from the Crystallography Open Database"}, "values": {"energy_to_exchange_two_nearby_atoms_eV": 0.43}, "ground_state": {"method": "r²SCAN", "program": "dft", "energy_above_hull_meV_per_atom": 0, "magnetic_order": "none"}, "notes_on_the_results": {"notes": ["The cheapest pair that stays exchanged is Au–Sn1 (2.73 Å), whose exchange takes 0.43 eV.", "The mean distance to the atoms that were nearest to each site goes from 2.78 to 2.95 Å with Sn on Au's site (1 Au and 4 Sn, which end at 2.71 to 3.01 Å) and from 2.97 to 2.80 Å with Au on Sn1's site (5 Sn).", "The final run's finer k-points lowered the swap's energy by 0.10 eV, which is included. A learned potential (PET-OMat) gave DFT its first guesses, and found no other low minimum by pushing the atoms around this pair, leaving aside any in which it goes back. Also relaxed: Au–Sn2 (2.80 Å), 0.50 eV higher; Au–Ba (6.43 Å), 3.24 eV higher; another Au–Ba (6.43 Å), 3.25 eV higher. Part of that comparison is only on the relaxation's coarser k-points. Au–Ba (3.96 Å) and Au–Ba (3.93 Å) don't count, since on relaxing one of the two atoms goes back to its own site. Further pairs were relaxed only with that potential, which puts Ba–Sn2 (3.79 Å), Ba–Sn1 (3.74 Å) and Ba–Sn2 (3.75 Å) higher, though it can misrank them."]}, "run_times": {"this_property": ["The learned potential PET-OMat, relaxations of a supercell with an antisite pair, 2 runs (50 atoms): 71 s (7 defect positions) and 78 s (2 defect positions) on 16 vCPUs (AMD EPYC).", "r²SCAN relaxation in a fixed cell, 8 runs (50 atoms, 18 k-points): from 48 s (4 steps) to 6.6 min (19 steps) on 16 vCPUs (AMD EPYC), summing to 21 min.", "r²SCAN single point, 2 runs (5 atoms): 17 s (180 k-points) and 3.1 min (1,000 k-points) on 4 vCPUs.", "r²SCAN single point, 3 runs (50 atoms, 100 k-points): 2.2 to 7.2 min each on 16 vCPUs, summing to 12 min.", "Together these used 9.6 vCPU-hours.", "Its runs, timed or not, include those on the perfect crystal."]}}